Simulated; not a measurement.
{"material": "amorphous B₀.₆Si₀.₄O₁.₇ on monolayer MoS₂", "family": "amorphous insulators on monolayer channels", "design": {"channel": "MoS2", "host": "B", "guest": "Si", "share": 0.4, "nitrogen": 0}, "what": "one cell of amorphous B₀.₆Si₀.₄O₁.₇", "formula": "B28O80Si19", "method": "Quenched from the melt with the learned potential PET-MAD, which also gave the vibrations, and relaxed with its cell in r²SCAN (our DFT code). The gap with vibrations is from one snapshot, so its difference from the gap at rest is noisy. A gap is at Γ. It passes over one filled level for every 20 anions, and up to as many empty ones that are spread over fewer than ten atoms. The optical permittivity is from r²SCAN in VASP.", "check_against_measurements": {"summary": "This method failed its check, against 20 barriers for holes by photoemission on MoS₂ and WS₂ of one or more layers. A change of insulator was 1.31 eV off (root mean square), where 0.5 was allowed and predicting no change gives 1.28. The values were 1.0 eV off, and the worst, one each of TiO₂ and ZnO, 2.5 eV. Three changes of channel on silica were 0.95 eV off, against 0.57. Six conduction edges by internal photoemission were from 0.4 eV too low to 1.4 eV too high. These figures are from before hydrogen was tethered to the anions in the melt. The channel's gap, which the barrier for electrons subtracts, is unchecked, as are the density, the permittivity and the bonds.", "properties": {}}, "caveats": ["By our own rule, a cell is partly crystallised if its cations' strongest Bragg peak is over half a perfect crystal's. Glassy ones have 0.15 to 0.4 of it, and some lie between.", "The hybrid's gaps of these glasses can miss those of real films by about 2 eV either way. Silica's is 9.9 eV against a measured 8.9 (Afanas'ev and Stesmans, 2000)."], "quench_ps": 13.8, "partly_crystallised": false, "density_g_cm3": 1.689, "optical_permittivity_zz": 1.926, "gap_ev": {"r2scan": 6.481, "hse06": 7.509, "dielectric_dependent_pbe0": 10.997, "dielectric_dependent_pbe0_with_vibrations": 10.541}, "cations": {"B": {"anions_around": 2.964, "median_bond_angstrom": 1.367}, "Si": {"anions_around": 4.0, "median_bond_angstrom": 1.616}}, "largest_force_left_ev_angstrom": 0.046, "structure_from_learned_potential": {"lattice_angstrom": [[12.49, 0.0, 0.0], [0.0, 12.49, 0.0], [0.0, 0.0, 12.49]], "sites_fractional": [["O", 0.5753, 0.9735, 0.1427], ["O", 0.9265, 0.4994, 0.2912], ["B", 0.5074, 0.9808, 0.5678], ["O", 0.7858, 0.6438, 0.0396], ["O", 0.1178, 0.3811, 0.9154], ["Si", 0.3235, 0.0222, 0.2332], ["O", 0.0176, 0.1802, 0.5681], ["O", 0.2433, 0.641, 0.4528], ["O", 0.7293, 0.3313, 0.8985], ["B", 0.7985, 0.0128, 0.6711], ["O", 0.5531, 0.5919, 0.1369], ["B", 0.8942, 0.655, 0.0531], ["O", 0.7513, 0.2651, 0.1006], ["B", 0.7256, 0.4812, 0.6274], ["O", 0.8958, 0.0593, 0.0052], ["B", 0.1205, 0.9212, 0.6171], ["O", 0.9978, 0.3868, 0.623], ["Si", 0.3201, 0.0079, 0.678], ["B", 0.8642, 0.0184, 0.1024], ["O", 0.475, 0.4448, 0.4823], ["B", 0.5064, 0.3661, 0.9703], ["B", 0.1104, 0.9884, 0.0051], ["B", 0.7193, 0.7183, 0.2733], ["B", 0.8742, 0.4193, 0.346], ["O", 0.3709, 0.666, 0.896], ["O", 0.6933, 0.6122, 0.2657], ["B", 0.325, 0.5702, 0.8733], ["Si", 0.7716, 0.3712, 0.1724], ["O", 0.9572, 0.7082, 0.982], ["Si", 0.4253, 0.4027, 0.7628], ["B", 0.2607, 0.803, 0.2021], ["O", 0.2196, 0.7489, 0.1191], ["O", 0.7535, 0.0205, 0.5711], ["O", 0.807, 0.9618, 0.3553], ["O", 0.7388, 0.9235, 0.8855], ["O", 0.2021, 0.5742, 0.2907], ["O", 0.7604, 0.0775, 0.7518], ["O", 0.5115, 0.4235, 0.6698], ["Si", 0.2063, 0.5199, 0.4121], ["B", 0.0564, 0.6649, 0.9574], ["O", 0.4869, 0.3543, 0.8651], ["O", 0.8892, 0.8289, 0.5083], ["O", 0.4184, 0.0726, 0.1632], ["O", 0.75, 0.4036, 0.7011], ["Si", 0.7183, 0.6245, 0.9288], ["B", 0.382, 0.3879, 0.4754], ["O", 0.8899, 0.4148, 0.4532], ["O", 0.4109, 0.9526, 0.6031], ["O", 0.0564, 0.2454, 0.7657], ["O", 0.0564, 0.5558, 0.9407], ["O", 0.456, 0.8338, 0.8653], ["O", 0.7733, 0.5792, 0.631], ["O", 0.3766, 0.2886, 0.5218], ["B", 0.9779, 0.1264, 0.981], ["Si", 0.9239, 0.0027, 0.3084], ["O", 0.9734, 0.8798, 0.3187], ["O", 0.132, 0.8969, 0.0328], ["O", 0.6441, 0.8223, 0.0144], ["O", 0.3593, 0.0121, 0.8016], ["O", 0.8768, 0.9398, 0.6903], ["O", 0.367, 0.5144, 0.7884], ["Si", 0.4587, 0.9643, 0.8701], ["O", 0.0894, 0.9851, 0.5335], ["Si", 0.9843, 0.4694, 0.5247], ["B", 0.5446, 0.4423, 0.5676], ["Si", 0.0662, 0.1, 0.4798], ["O", 0.305, 0.9035, 0.1897], ["Si", 0.3015, 0.2534, 0.621], ["O", 0.0833, 0.0841, 0.9791], ["O", 0.6878, 0.1283, 0.9458], ["B", 0.8699, 0.6278, 0.6301], ["O", 0.2122, 0.0965, 0.2412], ["O", 0.6655, 0.4467, 0.1755], ["O", 0.9196, 0.3897, 0.8336], ["O", 0.2948, 0.4277, 0.4234], ["O", 0.5633, 0.2867, 0.0199], ["O", 0.263, 0.763, 0.3042], ["O", 0.295, 0.1263, 0.6354], ["Si", 0.7939, 0.4139, 0.8231], ["O", 0.3314, 0.0441, 0.3648], ["B", 0.5409, 0.5415, 0.0391], ["B", 0.6478, 0.0095, 0.5536], ["B", 0.6979, 0.8285, 0.9189], ["Si", 0.0633, 0.2775, 0.6403], ["O", 0.3445, 0.3083, 0.7293], ["O", 0.8095, 0.3462, 0.2949], ["O", 0.2442, 0.5238, 0.9308], ["B", 0.2364, 0.1006, 0.3508], ["Si", 0.9256, 0.8338, 0.6317], ["O", 0.1445, 0.7238, 0.945], ["B", 0.3721, 0.7747, 0.9084], ["O", 0.7137, 0.7364, 0.8631], ["O", 0.1763, 0.1461, 0.4282], ["B", 0.4855, 0.0164, 0.0965], ["O", 0.7827, 0.948, 0.1124], ["O", 0.054, 0.841, 0.6487], ["O", 0.649, 0.4667, 0.5505], ["B", 0.6369, 0.5519, 0.1945], ["Si", 0.6886, 0.0382, 0.8521], ["O", 0.2139, 0.9349, 0.6711], ["B", 0.1416, 0.4883, 0.9285], ["O", 0.5916, 0.9141, 0.5343], ["O", 0.6699, 0.7986, 0.2179], ["Si", 0.0171, 0.3146, 0.8683], ["O", 0.9235, 0.0509, 0.1883], ["O", 0.5622, 0.0796, 0.5717], ["O", 0.882, 0.7233, 0.6825], ["O", 0.0943, 0.4781, 0.4583], ["Si", 0.863, 0.8444, 0.3847], ["O", 0.9404, 0.6156, 0.1446], ["O", 0.2979, 0.831, 0.963], ["O", 0.8005, 0.7403, 0.3431], ["B", 0.2366, 0.6667, 0.3439], ["O", 0.9545, 0.5854, 0.5739], ["O", 0.6015, 0.5746, 0.9542], ["B", 0.9129, 0.5187, 0.1844], ["B", 0.2048, 0.7895, 0.0135], ["O", 0.4751, 0.4553, 0.0271], ["O", 0.9812, 0.089, 0.3835], ["O", 0.868, 0.4417, 0.1191], ["Si", 0.6839, 0.2506, 0.9887], ["O", 0.1835, 0.3011, 0.6026], ["O", 0.7799, 0.5369, 0.8586], ["O", 0.567, 0.011, 0.8144], ["O", 0.4596, 0.0083, 0.9917], ["O", 0.9667, 0.2288, 0.9537], ["Si", 0.6688, 0.8866, 0.124]]}, "structure_after_r2scan": {"lattice_angstrom": [[12.95, -0.286, -0.184], [-0.286, 12.216, -0.348], [-0.184, -0.348, 13.168]], "sites_fractional": [["O", 0.5602, 0.9751, 0.1199], ["O", 0.9258, 0.5043, 0.2811], ["B", 0.4676, 0.9735, 0.5668], ["O", 0.8024, 0.6463, 0.0353], ["O", 0.105, 0.3761, 0.8887], ["Si", 0.3419, 0.0221, 0.2436], ["O", 0.0404, 0.166, 0.5482], ["O", 0.2428, 0.6312, 0.4647], ["O", 0.7374, 0.3435, 0.9038], ["B", 0.7649, 0.9782, 0.6632], ["O", 0.5672, 0.6049, 0.1131], ["B", 0.9073, 0.6547, 0.0541], ["O", 0.736, 0.2698, 0.0882], ["B", 0.7284, 0.4559, 0.629], ["O", 0.8822, 0.09, 0.027], ["B", 0.113, 0.924, 0.6196], ["O", 0.9945, 0.3716, 0.5961], ["Si", 0.3056, 0.0139, 0.6871], ["B", 0.8547, 0.0439, 0.1156], ["O", 0.48, 0.4237, 0.4858], ["B", 0.5182, 0.3725, 0.9442], ["B", 0.1044, 0.021, 0.0567], ["B", 0.6989, 0.7471, 0.27], ["B", 0.8761, 0.4177, 0.3263], ["O", 0.3474, 0.6649, 0.9354], ["O", 0.6858, 0.6356, 0.2536], ["B", 0.3293, 0.5723, 0.8752], ["Si", 0.7642, 0.3792, 0.1598], ["O", 0.9724, 0.7016, 0.9885], ["Si", 0.4399, 0.4284, 0.7599], ["B", 0.2732, 0.7979, 0.2355], ["O", 0.2221, 0.7484, 0.1528], ["O", 0.7063, 0.9543, 0.5749], ["O", 0.8305, 0.9979, 0.3777], ["O", 0.7451, 0.9324, 0.8892], ["O", 0.2171, 0.5568, 0.3057], ["O", 0.7327, 0.0527, 0.736], ["O", 0.5077, 0.4539, 0.6639], ["Si", 0.214, 0.5039, 0.4192], ["B", 0.0703, 0.6649, 0.9739], ["O", 0.5099, 0.3689, 0.842], ["O", 0.8962, 0.837, 0.4949], ["O", 0.4098, 0.0686, 0.1543], ["O", 0.731, 0.3923, 0.7114], ["Si", 0.7383, 0.6258, 0.9268], ["B", 0.3824, 0.3768, 0.4884], ["O", 0.9032, 0.3986, 0.4234], ["O", 0.3696, 0.9592, 0.594], ["O", 0.0354, 0.2363, 0.7406], ["O", 0.075, 0.5567, 0.9419], ["O", 0.4315, 0.8309, 0.8836], ["O", 0.8053, 0.5315, 0.6166], ["O", 0.3667, 0.2859, 0.5432], ["B", 0.9684, 0.1386, 0.9896], ["Si", 0.9337, 0.0053, 0.3061], ["O", 0.9397, 0.8703, 0.3007], ["O", 0.1428, 0.9413, 0.0912], ["O", 0.6604, 0.8281, 0.0119], ["O", 0.3635, 0.0042, 0.7961], ["O", 0.8532, 0.9245, 0.6768], ["O", 0.4007, 0.5437, 0.8057], ["Si", 0.4507, 0.9625, 0.8731], ["O", 0.1062, 0.9685, 0.5263], ["Si", 0.9919, 0.4523, 0.5028], ["B", 0.5461, 0.4376, 0.5692], ["Si", 0.0963, 0.0823, 0.4714], ["O", 0.3335, 0.8916, 0.2294], ["Si", 0.2956, 0.2663, 0.64], ["O", 0.0671, 0.1056, 0.015], ["O", 0.6879, 0.1352, 0.9225], ["B", 0.883, 0.6056, 0.6025], ["O", 0.2301, 0.0808, 0.263], ["O", 0.67, 0.462, 0.1619], ["O", 0.9125, 0.3804, 0.8137], ["O", 0.3014, 0.4179, 0.4367], ["O", 0.5635, 0.2883, 0.9896], ["O", 0.2673, 0.7554, 0.3292], ["O", 0.2887, 0.1405, 0.6681], ["Si", 0.7942, 0.413, 0.8196], ["O", 0.3704, 0.0687, 0.3638], ["B", 0.5577, 0.5474, 0.0203], ["B", 0.6052, 0.9726, 0.5611], ["B", 0.7124, 0.8346, 0.9233], ["Si", 0.0623, 0.2705, 0.627], ["O", 0.3447, 0.342, 0.7339], ["O", 0.8009, 0.3519, 0.2748], ["O", 0.2434, 0.5046, 0.8841], ["B", 0.2678, 0.0991, 0.3634], ["Si", 0.9158, 0.8306, 0.6152], ["O", 0.1535, 0.7347, 0.9839], ["B", 0.3641, 0.776, 0.943], ["O", 0.7332, 0.7399, 0.8705], ["O", 0.2114, 0.1291, 0.4444], ["B", 0.473, 0.021, 0.0842], ["O", 0.7636, 0.9862, 0.1218], ["O", 0.0362, 0.8538, 0.6484], ["O", 0.6499, 0.4439, 0.5567], ["B", 0.6411, 0.5688, 0.1771], ["Si", 0.6814, 0.0298, 0.8437], ["O", 0.1949, 0.9472, 0.6859], ["B", 0.143, 0.4826, 0.9062], ["O", 0.5296, 0.9031, 0.5101], ["O", 0.6626, 0.8225, 0.2074], ["Si", 0.005, 0.3042, 0.8438], ["O", 0.9224, 0.0593, 0.1974], ["O", 0.5435, 0.0522, 0.6057], ["O", 0.8784, 0.7093, 0.6452], ["O", 0.1029, 0.4552, 0.4499], ["Si", 0.8484, 0.8649, 0.3872], ["O", 0.9479, 0.6186, 0.1431], ["O", 0.3118, 0.8318, 0.0163], ["O", 0.7534, 0.7803, 0.3573], ["B", 0.2426, 0.6557, 0.3618], ["O", 0.9658, 0.5747, 0.5464], ["O", 0.6243, 0.5721, 0.9453], ["B", 0.9136, 0.5227, 0.1798], ["B", 0.2254, 0.7779, 0.0539], ["O", 0.4879, 0.461, 0.0043], ["O", 0.0299, 0.0679, 0.3662], ["O", 0.864, 0.4442, 0.1143], ["Si", 0.6821, 0.2564, 0.9741], ["O", 0.1818, 0.3098, 0.6204], ["O", 0.7963, 0.5419, 0.8529], ["O", 0.5628, 0.9843, 0.8254], ["O", 0.4483, 0.0269, 0.9836], ["O", 0.9613, 0.2188, 0.9243], ["Si", 0.6618, 0.9045, 0.1163]]}, "run_times": ["r²SCAN and HSE06 on the channel in our DFT code, 2 runs (3 to 12 atoms): 8 to 30 s each on 16 vCPUs (AMD EPYC, Intel Xeon).", "melt, quench and vibrations of the glass with PET-MAD, 6 runs (127 atoms): 986 to 2,256 s each on 4 vCPUs (AMD EPYC, Intel Xeon).", "r²SCAN relaxation of the glass in our DFT code, 6 runs (127 atoms): 187 to 671 s each on 16 vCPUs (AMD EPYC).", "levels of the glass in our DFT code, once with HSE06 and twice with dielectric-dependent PBE0, 6 runs (127 atoms): 265 to 367 s each on 16 vCPUs (AMD EPYC, Intel Xeon).", "melt and quench of the film with PET-MAD, 16 runs (147 atoms): 2,147 to 4,354 s each on 4 vCPUs (AMD EPYC).", "relaxation of the sheet on the film with PET-MAD and D3, 16 runs (183 atoms): 515 to 844 s each on 4 vCPUs (AMD EPYC).", "r²SCAN+rVV10 relaxation of the stack in our DFT code, 16 runs (183 atoms): 61 to 147 s each on 16 vCPUs (AMD EPYC, Intel Xeon)."]}